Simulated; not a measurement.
{"formula": "YSc4Ru5", "space_group": "P4/mmm", "property": "Mössbauer parameters", "of": {"nucleus": "99Ru"}, "method": {"name": "r²SCAN", "program": "dft", "known_error": "In our tests its isomer shifts missed 11 measured ones by 0.06 mm/s on average, of a range of 1.9."}, "notes": ["The parameters are for atoms at rest. Velocities are for the γ ray of 89.4 keV. The coupling is eQVzz, for the excited level's tabulated quadrupole moment Q of +231 mb (Stone, IAEA, INDC(NDS)-0833, 2021). A site's number counts its element's sites in the structure's order.", "The isomer shift is against Ru metal, from the density at the nucleus by a straight line that is fitted to the measured shifts of 11 sites. Four of those are complex ions, which we calculated in salts of our own choice. We haven't compared this nucleus's calculated couplings with measured ones."], "values": {"sites": {"Ru1": {"isomer_shift_mm_per_s": -0.14, "quadrupole_coupling_mm_per_s": -0.11, "Vzz_1e21_V_per_m2": -1.38, "asymmetry": 0, "Vzz_axis": "along c"}, "Ru2": {"isomer_shift_mm_per_s": -0.13, "quadrupole_coupling_mm_per_s": 0.16, "Vzz_1e21_V_per_m2": 2.08, "asymmetry": 0, "Vzz_axis": "along c"}, "Ru3": {"isomer_shift_mm_per_s": -0.14, "quadrupole_coupling_mm_per_s": -0.08, "Vzz_1e21_V_per_m2": -0.98, "asymmetry": 0, "Vzz_axis": "along c"}}, "mean_isomer_shift_mm_per_s": -0.13}, "structure": {"cell": {"a": 3.23, "c": 16.203}, "sites": [["Y", "1a", 0, 0, 0], ["Sc", "2g", 0, 0, 0.2064], ["Sc", "2g", 0, 0, 0.4022], ["Ru", "1d", 0.5, 0.5, 0.5], ["Ru", "2h", 0.5, 0.5, 0.11], ["Ru", "2h", 0.5, 0.5, 0.3044]], "relaxed_in": "r²SCAN", "starting_structure": "a calculated one from the Alexandria database"}, "ground_state": {"method": "r²SCAN", "program": "dft", "energy_above_hull_meV_per_atom": 23, "magnetic_order": "none"}, "notes_on_the_results": {"notes": ["At Ru1, a coarser mesh of k-points changes the quadrupole coupling by 0.01 mm/s.", "At Ru2, a coarser mesh of k-points changes the quadrupole coupling by 0.01 mm/s.", "At Ru3, a coarser mesh of k-points changes the quadrupole coupling by 0.01 mm/s.", "By Löwdin's projections, Ru1's d orbitals hold 7.62 electrons, and dxy + dx²−y² − (dxz + dyz)/2 − dz² is +0.01, with z along the axis of Vzz; Ru2's d orbitals hold 7.60 electrons, and dxy + dx²−y² − (dxz + dyz)/2 − dz² is −0.01, with z along the axis of Vzz; Ru3's d orbitals hold 7.62 electrons, and dxy + dx²−y² − (dxz + dyz)/2 − dz² is 0.00, with z along the axis of Vzz. These counts move charge from anions to cations, so they compare only between sites with like neighbours, and to about 0.03 electron. A positive imbalance makes Vzz more positive, but uneven p orbitals, which aren't counted, often outweigh it."]}, "run_times": {"this_property": ["r²SCAN single point with electric field gradients, 2 runs (10 atoms): 10 s (1,176 k-points) and 19 s (2,352 k-points) on 16 vCPUs (AMD EPYC).", "r²SCAN single point (10 atoms, 484 k-points): 25 s on 4 vCPUs (AMD EPYC).", "Together these used 9.4 vCPU-minutes."]}}